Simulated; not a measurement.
{"formula": "GaBO3", "space_group": "R-3c", "property": "surface energy and band edges", "of": {"face": "(1 0 -1 4)", "termination": "O, with GaBO at 0.80 Å beneath it as cut"}, "method": {"name": "r²SCAN on a slab, with HSE06 for the band edges that are marked so", "program": "dft", "known_error": "In our tests on ten faces, ionisation energies were on average 0.4 eV off in HSE06 and 0.8 in r²SCAN, and up to 1.1 and 1.7 too low (MgO), and seven faces' affinities 0.3 and 0.4 eV off on average, and up to 0.9 and 1.2; the surface energy is untested."}, "notes": ["The band edges are the crystal's own, and leave out the face's states in the gap.", "The cut breaks 12.3 Ga–O (1.99 Å) bonds per nm², for the two new faces together.", "The slab is bare and stoichiometric. A learned potential (PET-OMat) chose its cut and starting positions, from which r²SCAN relaxed it, with its middle held. A reconstruction may have been missed.", "The remaining notes are on the crystal's structure and ground state.", "The gap in r²SCAN is typically 20 to 30% too narrow, by our tests."], "structure": {"cell": {"a": 4.572, "c": 14.198}, "sites": [["Ga", "6b", 0, 0, 0], ["B", "6a", 0, 0, 0.25], ["O", "18e", 0.301, 0, 0.25]], "relaxed_in": "r²SCAN", "starting_structure": "a measured one from the Crystallography Open Database", "slab": {"atoms": 60, "thickness_A": 15.9, "surface_cell": {"a": 4.57, "b": 7.09, "gamma": 90.0}}}, "values": {"surface_energy_J_per_m2": 0.88, "ionisation_energy_eV": 8.5, "electron_affinity_eV": 3.46, "ionisation_energy_hse06_eV": 9.35, "electron_affinity_hse06_eV": 3.09, "gap_at_face_eV": 4.0, "filled_surface_states_above_valence_top_eV": 0.74, "empty_surface_states_below_conduction_bottom_eV": 0.29, "tensile_surface_stress_averaged_over_directions_N_per_m": 2.7, "outer_atoms_move_out_from_slab_middle_A": {"O": 0.0}}, "ground_state": {"method": "r²SCAN", "program": "dft", "energy_above_hull_meV_per_atom": 0, "magnetic_order": "none"}, "run_times": {"this_property": ["The learned potential PET-OMat, first guess at the structure, which DFT may not use (10 atoms): 9 s on 4 vCPUs (Intel Xeon).", "The learned potential PET-OMat, screening and relaxations of candidate slabs, 3 runs (at most 128 atoms): from 83 s (1 face) to 11 min (13 faces) on 16 vCPUs (AMD EPYC), summing to 15 min.", "r²SCAN relaxation in a fixed cell (40 atoms, 12 k-points, cell with vacuum, 6 steps): 30 s on 4 vCPUs (Intel Xeon 6975P-C).", "r²SCAN single point, 2 runs: 14 s (10 atoms, 150 k-points) and 15 s (40 atoms, 15 k-points, cell with vacuum) on 4 vCPUs.", "r²SCAN relaxation in a fixed cell, 7 runs (cell with vacuum): from 10 s (30 atoms, 12 k-points, 6 steps) to 67 s (100 atoms, 8 k-points, 7 steps) on 16 vCPUs (Intel Xeon), summing to 3.7 min.", "r²SCAN single point, 8 runs (cell with vacuum): from 12 s (30 atoms, 20 k-points) to 46 s (100 atoms, 15 k-points) on 16 vCPUs (Intel Xeon), summing to 3.3 min.", "r²SCAN single point, 6 runs: from 9 s (10 atoms, 140 k-points) to 30 s (60 atoms, 6 k-points, cell with vacuum) on 4 vCPUs (Intel Xeon), summing to 2.0 min.", "r²SCAN single point with band energies, 4 runs (cell with vacuum): from 50 s (60 atoms, 15 k-points, bands at 22 k-points) to 95 s (100 atoms, 15 k-points, bands at 18 k-points) on 16 vCPUs (Intel Xeon), summing to 5.0 min.", "r²SCAN single point with band energies, 2 runs (10 atoms, bands at 1 k-point): 4 s (4×4×4 k-mesh) and 5 s (108 k-points) on 4 vCPUs (Intel Xeon).", "HSE06 single point with band energies (10 atoms, 4×4×4 k-mesh, bands at 1 k-point): 6 s on 16 vCPUs (AMD EPYC 9R45).", "HSE06 single point, 4 runs (cell with vacuum): from 60 s (30 atoms, 9 k-points) to 2.4 min (60 atoms, 6 k-points) on 16 vCPUs (Intel Xeon), summing to 5.8 min.", "Together these used 8.9 vCPU-hours.", "These runs were for 4 cuts of its faces together."]}}